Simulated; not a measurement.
{"material": "amorphous SiO₂/largely crystalline HfO₂ with an oxide layer of 75% Mg and 25% Pr", "family": "dipole layers between amorphous silica and largely crystalline hafnia", "design": {"dopant": "Mg", "codopant": "Pr", "share": 25}, "added_cations_1e14_per_cm2": {"Mg": 5.44, "Pr": 1.81}, "method": "Learned potentials made this structure. NEP89 quenched the two films, and PET-MAD relaxed them, and then, with every mass set to 25 u, melted the middle of the stack at 5000 K, held it at 3200 K for 4.5 ps, cooled it to 1400 K in 9 ps and then to 100 K, and relaxed it. r²SCAN in our DFT code at 500 eV (PAW, Γ point, dipole correction) then relaxed it for up to 12 steps, towards 0.12 eV/Å. Atoms tagged 0 stayed where the potentials put them, and those tagged 2 moved as one body. The undoped stacks' and crystalline oxides' values were calculated beforehand in our DFT code, with the same PAW files. A threshold shift is the vacuum step of a blank, which is the same stack with a layer of HfO₂, less this stack's. The learned potential is poor for open 4f shells, so it melted La in place of Pr, and only the DFT relaxation tells the two apart. There Pr is trivalent, with its 4f electrons held in the core, so their levels are left out of the gap.", "check_against_measurements": "This method missed its check: for six elements, differences between mean shifts were 0.32 V off, where 0.25 was allowed and predicting no change gives 0.44. That supports a large change's direction, and not its size. The other quantities are unchecked. No measured shift was compared for Pr.", "limits": "There is no silicon channel, gate metal or fixed charge, and the layer was put at the interface by hand. The potentials have no explicit long-range electrostatics. PET-MAD's energies favour large dipoles more than r²SCAN's do, so it probably exaggerates differences between layers. The slab's free faces can set its gap. The melt's height is fixed by an assumed volume for each oxide, which the added thickness mostly repeats.", "note": "This is one small glass. Its step scatters from glass to glass by 0.6 to 1.2 V, depending on the layer, so only the mean of many is a prediction. A state's shares are as our DFT code divides it among the atoms, and another division would give other shares.", "caution": "Some of these results are doubtful; see the notes after them.", "zero_of_the_shifts": "The blank only adds HfO₂ to HfO₂, which should shift nothing, yet its vacuum step lies 0.26 ± 0.05 V from that of the stack with no layer, for an unknown cause. So the zero of these shifts is unsure by about that much, and those from the blank were mostly more negative than the measured ones.", "threshold_shift_of_all_cells_V": {"mean": -0.412, "standard_error": 0.072, "cells": 128, "mean_from_the_stack_with_no_layer": -0.147}, "r2SCAN": {"vacuum_step_hafnia_less_silica_eV": -1.915, "slab_gap_eV": 3.915, "highest_filled_state_shares": {"O": 0.94, "Si": 0.05, "Hf": 0.0, "Pr": 0.0, "Mg": 0.01}, "lowest_empty_state_shares": {"O": 0.4, "Si": 0.0, "Hf": 0.6, "Pr": 0.0, "Mg": 0.0}, "threshold_shift_V": 0.019, "largest_force_left_eV_per_angstrom": 0.089, "dopants": {"Mg": {"effective_coordination_number": 4.26, "oxygen_bond_angstrom": 2.046, "share_of_its_oxygens_on_Si": 0.86, "share_of_its_oxygens_on_Hf": 0.24}, "Pr": {"effective_coordination_number": 5.86, "oxygen_bond_angstrom": 2.477, "share_of_its_oxygens_on_Si": 0.62, "share_of_its_oxygens_on_Hf": 0.54}}, "Si_O_Si_bridges": 38, "oxygens_on_one_Si": 21, "O_O_bonds": 0}, "structure_from_the_learned_potentials": {"cell_angstrom": [10.5, 10.5, 28.0], "elements": "O O O O Si Si O Si Si Si Si O O Si O O O O Si O O O Si O O O Si Si O Si Si Si Si O O O O Si O O O Si O Si O O O O Si O O O O O O Si Si O Si O O O O O Si O O O O Si O O Hf O O O O O O O O O O O O O O Hf O Hf O Hf O O Hf O O O O O Hf Hf O Hf O O O O O Hf O Hf Hf Hf O Hf O Hf O Hf O O O O O O Hf Hf Hf O Hf O O O Hf Hf Hf O O O O Hf Hf O Pr O O Mg Mg Mg O O O O Mg O O Mg Mg Pr O", "tags": "11100110101111110100100100100100010101110111101110000011010011101010010111211112112221122211221212112121222222211222121212121112221211212112111211111111111111111", "positions_angstrom": [[1.151, 4.333, 10.988], [7.046, 9.132, 12.181], [5.0, 1.85, 12.829], [1.158, 9.436, 7.085], [10.282, 9.322, 7.892], [8.868, 2.292, 11.119], [1.952, 0.192, 13.539], [3.871, 9.848, 6.4], [1.134, 0.47, 15.018], [7.702, 5.45, 6.351], [3.636, 0.296, 9.311], [2.287, 6.131, 12.435], [1.133, 6.737, 10.125], [1.288, 4.824, 12.559], [3.384, 7.764, 17.23], [4.794, 9.95, 15.058], [6.388, 6.367, 6.152], [0.233, 0.146, 11.686], [8.786, 3.986, 8.744], [4.925, 8.612, 6.23], [10.203, 4.735, 8.916], [4.45, 1.598, 8.721], [5.206, 7.167, 6.913], [10.043, 1.81, 10.037], [5.641, 7.363, 8.478], [8.546, 9.056, 5.312], [4.044, 4.713, 15.707], [4.771, 2.083, 7.208], [7.656, 3.997, 5.617], [1.077, 5.181, 9.602], [1.164, 9.407, 5.474], [3.706, 4.853, 7.808], [9.131, 0.048, 5.715], [4.746, 5.077, 9.108], [3.899, 6.18, 6.872], [8.199, 3.56, 10.214], [9.299, 10.493, 7.344], [6.1, 0.217, 15.501], [4.459, 10.269, 10.544], [5.273, 5.762, 15.769], [9.624, 7.906, 7.431], [0.536, 0.532, 10.128], [3.688, 7.162, 10.369], [6.636, 7.566, 12.375], [2.024, 8.654, 11.787], [0.422, 7.996, 5.066], [2.077, 0.775, 9.744], [6.142, 6.766, 10.986], [5.08, 6.57, 9.776], [3.931, 3.467, 6.976], [6.352, 2.299, 7.076], [4.395, 0.877, 6.165], [0.125, 0.099, 5.008], [2.744, 9.601, 5.215], [5.597, 7.344, 13.61], [1.079, 9.624, 12.638], [9.46, 7.758, 5.796], [9.355, 3.038, 12.459], [7.792, 2.586, 6.422], [8.871, 6.288, 5.575], [7.864, 1.086, 11.52], [6.052, 0.66, 17.153], [1.955, 1.855, 15.459], [8.246, 1.367, 5.432], [5.787, 2.797, 13.878], [8.867, 2.793, 7.633], [10.15, 0.978, 14.632], [2.251, 5.004, 8.507], [7.91, 5.144, 7.957], [2.308, 7.181, 11.183], [3.472, 9.816, 7.988], [10.499, 9.653, 9.435], [2.074, 2.287, 17.644], [1.044, 4.088, 17.242], [1.55, 9.395, 22.989], [4.435, 3.491, 14.657], [0.575, 9.276, 18.999], [6.453, 4.12, 17.487], [3.276, 5.873, 19.199], [6.793, 5.897, 22.992], [3.291, 9.355, 19.338], [3.312, 0.563, 17.443], [1.865, 7.645, 21.172], [9.608, 9.4, 22.939], [9.604, 5.904, 22.947], [8.586, 0.628, 17.506], [0.824, 0.693, 17.411], [5.645, 0.648, 22.56], [4.395, 4.155, 20.979], [8.237, 5.901, 21.47], [6.082, 7.787, 17.177], [4.673, 7.706, 18.836], [4.395, 0.648, 20.974], [7.12, 4.15, 21.176], [7.205, 6.038, 17.392], [7.12, 0.649, 21.176], [0.559, 5.822, 19.066], [4.351, 5.907, 22.937], [8.511, 5.826, 19.046], [9.005, 3.494, 17.074], [5.649, 4.149, 22.564], [4.671, 0.612, 18.891], [7.119, 7.649, 21.178], [4.877, 4.134, 18.911], [1.868, 0.648, 21.172], [9.647, 0.649, 20.986], [9.607, 2.399, 22.941], [6.794, 9.399, 22.992], [1.865, 4.151, 21.166], [2.983, 9.397, 21.456], [4.352, 9.4, 22.929], [9.982, 0.6, 18.924], [2.014, 9.38, 17.557], [0.402, 0.647, 22.567], [9.646, 4.151, 20.987], [5.644, 7.648, 22.564], [10.298, 8.897, 13.326], [0.403, 4.148, 22.568], [8.143, 5.859, 15.598], [0.4, 7.646, 22.57], [0.606, 2.397, 19.15], [1.549, 5.894, 22.99], [8.576, 9.343, 19.361], [1.55, 2.401, 22.983], [3.74, 3.955, 17.182], [3.32, 2.45, 19.288], [7.413, 2.342, 17.699], [2.985, 5.899, 21.459], [8.235, 9.399, 21.468], [4.352, 2.4, 22.928], [9.989, 4.063, 18.79], [6.794, 2.399, 22.988], [5.855, 2.308, 19.106], [5.849, 9.434, 19.057], [8.237, 2.399, 21.466], [9.945, 7.546, 18.855], [2.984, 2.4, 21.454], [5.775, 5.986, 19.013], [8.537, 2.442, 19.373], [9.647, 7.646, 20.986], [0.774, 7.418, 17.143], [2.054, 5.906, 17.552], [7.401, 9.403, 17.641], [4.394, 7.647, 20.976], [9.808, 7.362, 15.03], [8.679, 7.806, 17.271], [1.328, 9.483, 15.637], [8.766, 10.102, 12.57], [8.51, 4.815, 12.423], [5.907, 0.341, 11.658], [7.379, 9.709, 15.539], [7.909, 6.626, 12.867], [1.779, 3.54, 13.382], [10.412, 5.335, 13.353], [3.078, 2.093, 13.681], [6.514, 1.744, 14.946], [2.663, 5.536, 15.572], [4.879, 7.957, 15.393], [6.634, 5.771, 14.316], [10.259, 3.248, 14.856], [6.799, 3.983, 13.478]]}, "structure_after_r2SCAN": {"cell_angstrom": [10.5, 10.5, 28.0], "elements": "O O O O Si Si O Si Si Si Si O O Si O O O O Si O O O Si O O O Si Si O Si Si Si Si O O O O Si O O O Si O Si O O O O Si O O O O O O Si Si O Si O O O O O Si O O O O Si O O Hf O O O O O O O O O O O O O O Hf O Hf O Hf O O Hf O O O O O Hf Hf O Hf O O O O O Hf O Hf Hf Hf O Hf O Hf O Hf O O O O O O Hf Hf Hf O Hf O O O Hf Hf Hf O O O O Hf Hf O Pr O O Mg Mg Mg O O O O Mg O O Mg Mg Pr O", "tags": "11100110101111110100100100100100010101110111101110000011010011101010010111211112112221122211221212112121222222211222121212121112221211212112111211111111111111111", "positions_angstrom": [[1.244, 4.146, 10.908], [7.24, 8.785, 12.097], [5.212, 1.37, 12.604], [1.158, 9.436, 7.085], [10.282, 9.322, 7.892], [9.007, 2.047, 11.04], [2.123, -0.104, 13.527], [3.871, 9.848, 6.4], [1.358, 0.057, 15.123], [7.702, 5.45, 6.351], [3.741, 0.234, 9.305], [2.509, 5.864, 12.394], [1.2, 6.619, 10.222], [1.562, 4.523, 12.473], [3.807, 7.157, 16.956], [5.137, 9.342, 14.907], [6.388, 6.367, 6.152], [0.38, -0.028, 11.7], [8.786, 3.986, 8.744], [4.925, 8.612, 6.23], [10.188, 4.755, 8.948], [4.45, 1.598, 8.721], [5.206, 7.167, 6.913], [10.188, 1.645, 9.966], [5.641, 7.363, 8.478], [8.546, 9.056, 5.312], [4.414, 4.108, 15.521], [4.771, 2.083, 7.208], [7.656, 3.997, 5.617], [1.097, 5.11, 9.608], [1.164, 9.407, 5.474], [3.706, 4.853, 7.808], [9.131, 0.048, 5.715], [4.813, 4.993, 9.039], [3.899, 6.18, 6.872], [8.342, 3.421, 10.242], [9.299, 10.493, 7.344], [6.466, -0.382, 15.238], [4.645, 10.071, 10.396], [5.646, 5.145, 15.606], [9.624, 7.906, 7.431], [0.676, 0.382, 10.151], [3.827, 7.009, 10.393], [6.884, 7.203, 12.255], [2.204, 8.451, 11.81], [0.422, 7.996, 5.066], [2.219, 0.655, 9.854], [6.341, 6.494, 10.857], [5.188, 6.449, 9.73], [3.931, 3.467, 6.976], [6.352, 2.299, 7.076], [4.395, 0.877, 6.165], [0.125, 0.099, 5.008], [2.744, 9.601, 5.215], [5.871, 6.848, 13.475], [1.21, 9.4, 12.624], [9.46, 7.758, 5.796], [9.575, 2.686, 12.406], [7.792, 2.586, 6.422], [8.871, 6.288, 5.575], [8.028, 0.806, 11.378], [6.456, 0.074, 16.887], [2.284, 1.482, 15.326], [8.246, 1.367, 5.432], [6.071, 2.249, 13.638], [8.867, 2.793, 7.633], [10.392, 0.579, 14.66], [2.251, 5.004, 8.507], [7.91, 5.144, 7.957], [2.458, 6.988, 11.203], [3.472, 9.816, 7.988], [10.575, 9.548, 9.437], [2.51, 1.743, 17.416], [1.433, 3.524, 17.053], [2.04, 8.741, 22.725], [4.755, 2.883, 14.498], [1.025, 8.702, 18.681], [6.855, 3.466, 17.224], [3.729, 5.268, 18.949], [7.282, 5.242, 22.728], [3.746, 8.703, 19.071], [3.673, -0.044, 17.216], [2.354, 6.99, 20.908], [10.097, 8.745, 22.675], [10.094, 5.25, 22.682], [8.99, -0.012, 17.27], [1.183, 0.146, 16.989], [6.135, -0.007, 22.296], [4.884, 3.5, 20.715], [8.726, 5.246, 21.206], [6.499, 7.154, 16.932], [5.121, 7.068, 18.578], [4.884, -0.007, 20.71], [7.61, 3.495, 20.912], [7.619, 5.383, 17.108], [7.609, -0.006, 20.912], [1.002, 5.236, 18.867], [4.84, 5.253, 22.673], [8.967, 5.186, 18.777], [9.403, 2.926, 16.854], [6.138, 3.494, 22.3], [5.095, -0.012, 18.622], [7.608, 6.994, 20.914], [5.337, 3.491, 18.662], [2.357, -0.007, 20.908], [10.136, -0.006, 20.722], [10.096, 1.744, 22.677], [7.283, 8.744, 22.728], [2.355, 3.496, 20.902], [3.472, 8.742, 21.192], [4.841, 8.745, 22.665], [10.416, -0.014, 18.64], [2.449, 8.74, 17.244], [0.892, -0.008, 22.303], [10.136, 3.496, 20.723], [6.134, 6.994, 22.3], [10.407, 8.6, 13.183], [0.892, 3.493, 22.304], [8.475, 5.242, 15.3], [0.89, 6.991, 22.306], [1.061, 1.741, 18.885], [2.038, 5.239, 22.726], [9.029, 8.689, 19.089], [2.039, 1.746, 22.719], [4.122, 3.338, 16.988], [3.802, 1.816, 19.047], [7.846, 1.713, 17.459], [3.475, 5.244, 21.195], [8.724, 8.744, 21.204], [4.842, 1.745, 22.664], [10.424, 3.464, 18.554], [7.283, 1.744, 22.724], [6.325, 1.662, 18.876], [6.292, 8.817, 18.794], [8.726, 1.744, 21.202], [10.371, 6.937, 18.581], [3.474, 1.746, 21.19], [6.227, 5.348, 18.761], [9.01, 1.799, 19.114], [10.137, 6.991, 20.722], [1.175, 6.81, 16.887], [2.456, 5.316, 17.333], [7.809, 8.77, 17.376], [4.884, 6.992, 20.712], [10.068, 6.924, 14.743], [9.077, 7.176, 17.005], [1.634, 8.929, 15.398], [8.919, 9.81, 12.474], [8.822, 4.477, 12.265], [6.132, -0.041, 11.477], [7.763, 9.115, 15.276], [8.188, 6.269, 12.688], [2.087, 3.192, 13.188], [10.698, 4.992, 13.31], [3.299, 1.636, 13.482], [6.848, 1.122, 14.611], [3.045, 4.935, 15.376], [5.166, 7.369, 15.234], [6.9, 5.252, 14.082], [10.612, 2.834, 14.692], [7.02, 3.484, 13.246]]}, "notes_on_the_results": {"known_limit": "Where our DFT code holds a lanthanide's 4f shell in the core, it uses pslibrary's PAW files with an added f projector. That projector was set by agreement with VASP, so a repeat in VASP isn't wholly independent. "}, "run_times": ["melt and quench of 2 cells with the learned potential PET-MAD, 64 runs (161 atoms): 2,188 to 4,863 s each on 4 vCPUs (AMD EPYC, Intel Xeon).", "r²SCAN relaxation in our DFT code, 128 runs (161 atoms): 121 to 919 s each on 16 vCPUs (AMD EPYC, Intel Xeon).", "HSE06 single point in our DFT code, 4 runs (161 atoms): 596 to 662 s each on 16 vCPUs (AMD EPYC)."]}